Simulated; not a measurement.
{"formula": "Rb2Sb2Se3S", "space_group": "P1", "property": "point defect", "of": {"defect": "Sb on Rb's site", "site_is_one_of": [["Rb", "1a", 0, 0, 0], ["Rb", "1a", 0.3137, 0.7146, 0.4805]]}, "method": {"name": "r²SCAN+rVV10 supercell at one k-point, searched from several starting structures in PBEsol, corrected for its size, and set against HSE06's band edges", "program": "VASP 6.6.1, with our DFT code for the band edges and the permittivity, and pydefect 0.10.1 for the correction"}, "notes": ["Charges from +4 to +2 were calculated, in a supercell of 48 atoms whose images lie 12.6 Å apart. There, at one mean-value k-point, away from Γ, VASP relaxed eleven defect structures with PBEsol, and then, with r²SCAN+rVV10, the best at each charge that the defect held. A relaxation stops, often at its first step in the second functional, once it is predicted to gain under 4 meV more in the first or 8 meV in the second, and that gain is counted. One that runs out of steps may have up to 50 meV left. The size correction (after Kumagai and Oba) uses a static permittivity of 5 to 32 by axis.", "Only the nearest neighbours are listed, so longer bonds may be left out.", "The remaining notes are on the crystal's structure and ground state.", "The gap in r²SCAN+rVV10 is typically 20 to 30% too narrow, by our tests."], "caution": "Some of these results are doubtful; see the notes after them.", "structure": {"cell": {"a": 6.63, "b": 6.794, "c": 7.117, "alpha": 113.72, "beta": 106.92, "gamma": 93.58}, "sites": [["Rb", "1a", 0, 0, 0], ["Rb", "1a", 0.3137, 0.7146, 0.4805], ["Sb", "1a", 0.5668, 0.44, 0.9929], ["Sb", "1a", 0.7319, 0.2567, 0.4662], ["Se", "1a", 0.3674, 0.2346, 0.5242], ["Se", "1a", 0.8017, 0.6285, 0.4579], ["Se", "1a", 0.9313, 0.4637, 0.9297], ["S", "1a", 0.5105, 0.0928, 0.0101]], "relaxed_in": "r²SCAN+rVV10", "starting_structure": "a calculated one from the Open Quantum Materials Database"}, "values": {"stable_charges": null, "transition_levels": null, "formation_energy_with_fermi_level_at_valence_band_top_eV": null, "formation_energy_with_fermi_level_in_mid_gap_eV": null}, "ground_state": {"method": "r²SCAN+rVV10", "program": "our DFT code", "energy_above_hull_meV_per_atom": 21, "magnetic_order": "none"}, "notes_on_the_results": {"notes": ["The band edges are HSE06's, by our DFT code, 2.1 eV apart. Aligned by the mean electrostatic potential, HSE06's valence-band top lies 0.22 eV below r²SCAN+rVV10's, and its conduction-band bottom 0.28 eV above r²SCAN+rVV10's, whose gap is 1.64 eV with the supercell's settings. These values leave out spin–orbit coupling, which narrows the ground state's gap by 0.05 eV. Unless it is said below, a deep level stays put while those edges move, so its depth changes by that edge's shift.", "The defect's levels aren't settled, since at a charge of +4 and +3 the whole cell rearranged. Started from the same rearrangement, the perfect supercell gains nothing that matters in PBEsol, so the rearrangement is the defect's own, and reaches too far for this cell.", "The study goes on without counting those runs of the defect, so none of the numbers below is settled. That leaves no calculated state at a charge of +4 and +3, though one there may be stable. It may lie far lower, so any formation energy below may be far too high, and any charge beyond those that were calculated is a guess. As the Fermi level rises through the gap, the defect's charge goes from +2 to +1, then 0. (+2/+1) lies 1.27 eV above the valence-band top and 0.88 eV below the conduction-band bottom: its electron traps itself on a single Sb (one with 2 S and 4 Se neighbours). That comes from the closed shell's own orbital, counted from the band edge, which avoids the self-interaction that spreads such a carrier. This level moves with that edge, so HSE06's shift is no part of its depth. In our tests an electron that spreads this far over its neighbours came out up to 1 eV deeper than in HSE06, where that charge often wasn't stable. (+1/0) isn't settled: at a charge of 0, a further electron may well be held like the one before it, but this method can't show by how much. It isn't known whether the defect can turn negative.", "At a charge of +2, it has 2 S at 2.69 to 3.00 Å, 4 Se at 2.88 to 3.01 Å and 1 Sb at 4.18 Å, where Rb had 2 S at 3.37 Å, 4 Se at 3.42 to 3.45 Å and 1 Sb at 4.05 Å, and one S atom has moved 0.9 Å towards the defect's site. At a charge of +1 the defect has the trapped electron. 46% of its orbital is on one Sb, with 19% in all on two S nearby. The Sb's 2 bonds to S, of 2.69 to 3.00 Å, lengthen by between 0.36 and 0.64 Å, and its 4 bonds to Se, of 2.88 to 3.01 Å, change by between −0.17 and +0.14 Å. A bond breaks between one S and one Sb, which part from 2.69 to 3.33 Å.", "Formation energy, not settled: 1.01 eV with the Fermi level in mid-gap (−1.13 eV at the valence-band top and 2.22 eV or less at the conduction-band bottom), under the conditions of growth that favour the defect most, with chemical potentials, counted from the elements at 0 K, of 0.00 eV for Sb and −2.27 eV for Rb, in equilibrium with elemental Sb, solid RbSbSe₂ from the Materials Project and solid RbSb₃Se₅ from the Materials Project. Under the conditions that favour it least, it costs 0.56 eV more. Where the energy is below zero, the defect would form until it had moved the Fermi level. These energies put the crystal 21 meV per atom above its competing phases of other formulas, which is within the functional's error, so it is taken as level with them, which narrows the chemical potentials' range or fixes them.", "At a charge of +1 the defect can capture a hole from the valence-band top, which frees 1.27 eV. Its luminescence isn't settled, since its levels aren't, so these numbers are only for information. The atoms then move, by 9.2 amu^½ Å in mass-weighted distance, and give 0.93 eV to phonons, so the emission peaks at 0.34 eV. Of that relaxation, 0.22 eV is the correction for the cell's size, mostly for the ions' polarisation beyond it. The motion and its forces are only those within the cell. By the forces that set off that motion, the phonons' mean energy is 12 meV, and so the Huang–Rhys factor is 76. That makes the band 0.25 eV wide at half its height in the cold, and 0.52 eV at 300 K. The two states' parabolas cross 0.03 eV up, which is the classical barrier to capture without light. Any error in HSE06's gap passes into these energies.", "At a charge of +4, +3 and +2 at least one starting structure didn't settle, or rearranged the whole cell, and is left out. It didn't settle on every site, so a lower one may have been missed.", "These further numbers aren't settled. A state at a charge of +4 isn't counted, since the whole cell rearranged. If it is counted, then by r²SCAN+rVV10's own states, at +4 and +2, without the trapped one, the uncounted state at a charge of +4 misses being stable by 0.00 eV."], "on_the_method": {"known_error": "This sort of defect wasn't checked systematically, but donors' levels deeper than 0.1 eV were 0.4 eV from measured ones on average, and anion vacancies' 0.6 eV; formation energies were 0.5 eV off for Schottky and Frenkel pairs, nearly all in halides, and a like calculation of neutral oxygen vacancies was 0.8 eV off."}}, "run_times": {"this_property": ["Our DFT code, r²SCAN single point (8 atoms, 36 k-points): 9 s on 4 vCPUs (Intel Xeon).", "Our DFT code, r²SCAN single point (8 atoms, 150 k-points): 10 s on 16 vCPUs (Intel Xeon).", "Our DFT code, r²SCAN single point with band energies (8 atoms, 36 k-points, bands at 155 k-points): 17 s on 16 vCPUs (Intel Xeon).", "Our DFT code, r²SCAN single point with band energies, 4 runs (8 atoms): from 15 s (36 k-points, bands at 15 k-points) to 26 s (36 k-points, bands at 80 k-points) on 4 vCPUs (Intel Xeon), summing to 81 s.", "Our DFT code, HSE06 single point with band energies (8 atoms, 48 k-points, bands at 3 k-points): 3.4 min on 16 vCPUs (Intel Xeon).", "Our DFT code, r²SCAN DFPT Γ-point phonons, permittivity and Born charges with their ground state (8 atoms, 4×4×4 k-mesh, further k-points of its own for the field's response): 54 s on 16 vCPUs (AMD EPYC).", "pydefect, finite-size charge corrections, 20 runs: 1 to 4 s each on 4 vCPUs (AMD EPYC), summing to 35 s.", "Its runs, timed or not, include those on the perfect crystal, and any on an element, but not those behind its hull of competing phases."]}}